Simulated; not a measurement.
{"formula": "Rh4Sb3As", "space_group": "Pm", "property": "relaxed structure and formation energy", "method": {"name": "r²SCAN", "program": "dft", "known_error": "On compounds other than oxides and halides in our tests, it missed measured formation enthalpies by 0.06 eV per atom and volumes by 1.6% on average. Its competing phases and elements may have used any of our builds. Put on one zero, their energies agreed within 0.13 meV per atom in nine of ten, but about one magnetic run in fifty ended in another state."}, "notes": ["A learned potential took the relaxation's first steps, and DFT finished it. No distortion of lower symmetry was looked for, except any that an order of spins or orbitals brings, so the crystal may be unstable against one.", "The values with spin–orbit coupling rest on a further run, with no atom moved. All the others leave it out.", "The hull is built from a list of measured and predicted phases of these elements, in the same method. Most of those were relaxed by a learned potential and then loosely by DFT, which in a few left the potential's cell as it was.", "In our tests the cohesive energies of 22 transition metals missed by 0.4 eV per atom on average, and a compound carries its elements' errors in proportion.", "The states at the Fermi level are averaged over about 0.1 eV.", "A label such as Rh1 counts that element's sites, in the structure's order.", "The formation energy is relative to fcc Rh, rhombohedral Sb and black As (not its usual form).", "Our list of phases has no other structure of this formula, so none was compared."], "values": {"formation_energy_eV_per_atom": -0.504, "energy_above_hull_meV_per_atom": 27, "cohesive_energy_eV_per_atom": 4.54, "band_gap_eV": 0.0, "states_at_fermi_level_per_eV_per_atom": 0.4, "unenhanced_sommerfeld_coefficient_mJ_per_K2_per_mol_of_atoms": 0.94, "density_g_per_cm3": 9.87, "volume_Å3_per_atom": 17.91, "magnetic_order": "none", "formation_energy_with_spin_orbit_eV_per_atom": -0.496, "band_gap_with_spin_orbit_eV": 0.0, "states_at_fermi_level_with_spin_orbit_per_eV_per_atom": 0.4, "dimensions_of_bonding": 3, "is_polar": true, "nearest_neighbours_Å": {"Rh–As": 2.43, "Rh–Sb": 2.58}, "neighbours": {"Rh1": "2 As at 2.58 Å, 4 Sb (1 at 2.61, 1 at 2.69 and 2 at 2.71 Å) and 4 Rh (1 at 2.91, 1 at 3.15 and 2 at 3.20 Å)", "Rh2": "4 Sb (1 at 2.59, 2 at 2.67 and 1 at 2.73 Å), 2 As at 2.63 Å and 3 Rh (1 at 2.91 and 2 at 3.05 Å)", "Rh3": "5 Sb (1 at 2.58, 2 at 2.63 and 2 at 2.69 Å), 1 As at 2.75 Å and 4 Rh (1 at 3.01, 1 at 3.12 and 2 at 3.20 Å)", "Rh4": "1 As at 2.43 Å, 5 Sb (2 at 2.64, 2 at 2.72 and 1 at 2.89 Å) and 4 Rh (1 at 3.01, 2 at 3.05 and 1 at 3.12 Å)", "Sb1": "6 Rh at 2.61 to 2.73 Å", "Sb2": "6 Rh at 2.59 to 2.72 Å and 2 As at 3.23 Å", "Sb3": "6 Rh at 2.58 to 2.89 Å", "As": "6 Rh at 2.43 to 2.75 Å and 2 Sb at 3.23 Å"}, "shortest_distances_of_other_pairs_Å": {"Sb–Sb": 3.24}, "lowest_mixture_of_other_formulas": [{"formula": "RhSb", "space_group": "Pnma", "share_of_atoms": 0.625, "formation_energy_eV_per_atom": -0.524, "structure_is_from": "the Materials Project"}, {"formula": "Rh2As", "space_group": "Fm-3m", "share_of_atoms": 0.188, "formation_energy_eV_per_atom": -0.525, "structure_is_from": "the Materials Project"}, {"formula": "RhSbAs", "space_group": "P2_1/c", "share_of_atoms": 0.188, "formation_energy_eV_per_atom": -0.56, "structure_is_from": "the Materials Project"}], "energy_above_that_mixture_meV_per_atom": 27}, "structure": {"cell": {"a": 5.928, "b": 3.809, "c": 6.346, "beta": 90.3}, "sites": [["Rh", "1a", 0, 0, 0], ["Rh", "1a", 0.4801, 0, 0.0979], ["Rh", "1b", 0.0003, 0.5, 0.5956], ["Rh", "1b", 0.4896, 0.5, 0.4739], ["Sb", "1a", 0.3004, 0, 0.7017], ["Sb", "1a", 0.7996, 0, 0.3786], ["Sb", "1b", 0.6977, 0.5, 0.8864], ["As", "1b", 0.1968, 0.5, 0.2038]], "relaxed_in": "r²SCAN", "before_relaxation": {"source": "a calculated one from the Open Quantum Materials Database", "space_group": "Pm", "cell": {"a": 5.995, "b": 3.785, "c": 6.384, "beta": 90.23}, "sites": [["Rh", "1a", 0, 0, 0], ["Rh", "1a", 0.478, 0, 0.1026], ["Rh", "1b", 0.0025, 0.5, 0.5992], ["Rh", "1b", 0.4922, 0.5, 0.4766], ["Sb", "1a", 0.3019, 0, 0.7051], ["Sb", "1a", 0.8014, 0, 0.3795], ["Sb", "1b", 0.6974, 0.5, 0.888], ["As", "1b", 0.1959, 0.5, 0.207]]}}, "notes_on_the_results": {"notes": ["The relaxed crystal is itself among the listed phases, one from OQMD.", "No lower state came from starting with parallel spins."]}, "run_times": {"relaxation_and_ground_state": ["The learned potential PET-MAD, first guess at the structure, which DFT may not use (8 atoms): 14 s on 4 vCPUs (AMD EPYC).", "r²SCAN single point, 4 runs (8 atoms): from 12 s (216 k-points, light settings) to 25 s (216 k-points, spin-polarised, light settings) on 4 vCPUs (AMD EPYC), summing to 77 s.", "r²SCAN single point (8 atoms, 600 k-points): 8 s on 16 vCPUs (AMD EPYC).", "r²SCAN relaxation (8 atoms, 280 k-points, 6 steps): 17 s on 16 vCPUs (AMD EPYC).", "r²SCAN single point with band energies (8 atoms, 320 k-points, bands at 435 k-points): 21 s on 16 vCPUs (AMD EPYC).", "r²SCAN single point with density of states (8 atoms, 128 k-points, 1,024-point k-mesh for the density of states): 20 s on 16 vCPUs (AMD EPYC).", "r²SCAN+SOC single point with density of states (8 atoms, 128 k-points, 1,024-point k-mesh for the density of states): 47 s on 16 vCPUs (AMD EPYC).", "Together these used 36 vCPU-minutes."]}}